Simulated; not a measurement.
{"material": "amorphous SiO₂/largely crystalline HfO₂ with an oxide layer of 75% W and 25% Pb", "family": "dipole layers between amorphous silica and largely crystalline hafnia", "design": {"dopant": "Pb", "codopant": "W", "share": 75}, "added_cations_1e14_per_cm2": {"Pb": 1.81, "W": 5.44}, "method": "Learned potentials made this structure. NEP89 quenched the two films, and PET-MAD relaxed them, and then, with every mass set to 25 u, melted the middle of the stack at 5000 K, held it at 3200 K for 4.5 ps, cooled it to 1400 K in 9 ps and then to 100 K, and relaxed it. r²SCAN at 500 eV (PAW, Γ point, dipole correction) then relaxed it for up to 12 steps, towards 0.12 eV/Å. Atoms tagged 0 stayed where the potentials put them, and those tagged 2 moved as one body. The undoped stacks' and crystalline oxides' values were calculated beforehand in the DFT code, with the same PAW files. A threshold shift is the vacuum step of a blank, which is the same stack with a layer of HfO₂, less this stack's.", "check_against_measurements": "This method missed its check: for six elements, differences between mean shifts were 0.32 V off, where 0.25 was allowed and predicting no change gives 0.44. That supports a large change's direction, and not its size. The other quantities are unchecked. No measured shift was compared for Pb. No measured shift was compared for W.", "limits": "There is no silicon channel, gate metal or fixed charge, and the layer was put at the interface by hand. The potentials have no explicit long-range electrostatics. PET-MAD's energies favour large dipoles more than r²SCAN's do, so it probably exaggerates differences between layers. The slab's free faces can set its gap. The melt's height is fixed by an assumed volume for each oxide, which the added thickness mostly repeats.", "note": "This is one small glass. Its step scatters from glass to glass by 0.6 to 1.2 V, depending on the layer, so only the mean of many is a prediction. A state's shares are as the DFT code divides it among the atoms, and another division would give other shares.", "zero_of_the_shifts": "The blank only adds HfO₂ to HfO₂, which should shift nothing, yet its vacuum step lies 0.26 ± 0.05 V from that of the stack with no layer, for an unknown cause. So the zero of these shifts is unsure by about that much, and those from the blank were mostly more negative than the measured ones.", "threshold_shift_of_all_cells_V": {"mean": -0.523, "standard_error": 0.065, "cells": 128, "mean_from_the_stack_with_no_layer": -0.258}, "r2SCAN": {"vacuum_step_hafnia_less_silica_eV": -0.468, "slab_gap_eV": 2.533, "highest_filled_state_shares": {"Si": 0.0, "O": 0.94, "Hf": 0.05, "Pb": 0.0, "W": 0.0}, "lowest_empty_state_shares": {"Si": 0.01, "O": 0.4, "Hf": 0.02, "Pb": 0.01, "W": 0.56}, "threshold_shift_V": -0.493, "largest_force_left_eV_per_angstrom": 1.159, "dopants": {"Pb": {"effective_coordination_number": 3.77, "oxygen_bond_angstrom": 2.333, "share_of_its_oxygens_on_Si": 0.11, "share_of_its_oxygens_on_Hf": 0.33}, "W": {"effective_coordination_number": 4.8, "oxygen_bond_angstrom": 1.856, "share_of_its_oxygens_on_Si": 0.11, "share_of_its_oxygens_on_Hf": 0.59}}, "Si_O_Si_bridges": 46, "oxygens_on_one_Si": 4, "O_O_bonds": 0}, "structure_from_the_learned_potentials": {"cell_angstrom": [10.5, 10.5, 30.0], "elements": "Si O Si O O Si Si O Si O O O O Si O Si O O O O Si O Si O O Si Si Si O O O O Si O O Si O O O Si O O O Si O Si O O O O O O O Si Si O O O O O O O Si Si Si O Si O O Si O O Hf Hf Hf Hf Hf O O O Hf Hf O Hf Hf O O O O O O Hf O O O O O O Hf Hf O Hf O O O O O O Hf O O O Hf O Hf O Hf Hf O O O O O Hf O Hf O O O O O Hf Hf O Hf Hf O O O O O O O O O O Pb O W O O O W O W Pb O O O O O O O W O W O O O O O W", "tags": "1111001010010000000001011110000101010010101000101011001100011111111100112221222221112211211212121111121211121212221211212212121212211221211121221111111111111111111111111111", "positions_angstrom": [[6.913, 4.716, 8.847], [4.074, 2.196, 11.577], [9.112, 2.012, 13.123], [9.083, 0.587, 12.292], [0.617, 8.298, 5.516], [5.634, 7.336, 8.196], [5.032, 3.527, 11.064], [6.863, 6.361, 8.646], [8.418, 7.026, 12.441], [8.092, 10.269, 7.592], [0.619, 5.64, 5.652], [4.921, 8.057, 9.444], [3.835, 1.949, 5.026], [0.667, 4.243, 6.482], [4.625, 6.351, 7.37], [8.202, 0.136, 5.998], [4.425, 3.103, 7.267], [7.179, 9.641, 5.186], [0.771, 4.534, 8.08], [8.822, 2.155, 8.226], [4.677, 1.736, 8.105], [5.551, 4.015, 9.538], [8.435, 2.931, 6.859], [2.302, 8.843, 9.438], [6.411, 3.408, 11.88], [3.11, 5.84, 11.129], [3.351, 1.039, 10.586], [1.352, 7.004, 6.112], [7.817, 1.752, 5.875], [5.42, 7.312, 5.024], [9.778, 3.491, 6.159], [10.253, 9.683, 10.169], [3.579, 0.453, 5.668], [8.929, 3.358, 12.181], [2.006, 3.444, 6.049], [3.669, 8.619, 10.281], [9.753, 10.49, 5.517], [1.272, 7.04, 7.745], [0.688, 7.805, 12.885], [5.799, 8.831, 5.59], [4.039, 10.096, 10.892], [2.869, 7.014, 5.563], [10.474, 2.144, 13.952], [7.788, 0.97, 8.64], [6.238, 1.427, 8.429], [0.658, 9.84, 6.014], [8.019, 4.484, 10.014], [2.009, 0.063, 5.459], [0.588, 6.692, 10.128], [0.725, 9.852, 7.622], [7.896, 0.291, 10.102], [8.375, 8.492, 11.624], [3.978, 0.544, 7.246], [3.627, 3.347, 5.871], [0.585, 6.612, 11.771], [1.773, 0.718, 10.172], [5.976, 8.555, 7.183], [4.214, 4.76, 5.272], [7.401, 4.099, 7.382], [1.794, 5.539, 12.081], [9.62, 6.021, 11.96], [3.734, 1.93, 9.326], [7.745, 4.334, 11.618], [1.302, 5.9, 8.881], [8.917, 9.982, 11.088], [3.408, 7.423, 11.36], [1.096, 9.931, 9.271], [7.29, 5.839, 12.221], [4.566, 9.791, 5.108], [4.319, 6.324, 5.768], [4.205, 4.801, 11.634], [2.743, 5.518, 9.569], [6.837, 4.395, 23.444], [9.425, 2.642, 24.543], [4.174, 9.644, 24.535], [2.677, 4.135, 19.338], [9.427, 9.642, 24.54], [8.278, 0.896, 24.968], [5.428, 6.143, 22.96], [2.706, 6.144, 23.155], [1.591, 4.395, 23.446], [5.2, 6.215, 20.812], [1.279, 2.516, 19.304], [0.029, 2.762, 20.861], [9.424, 6.141, 24.542], [5.468, 4.398, 24.919], [1.169, 9.648, 19.339], [1.321, 4.448, 21.056], [0.218, 7.897, 24.909], [4.067, 4.346, 20.923], [6.629, 2.497, 19.466], [1.591, 7.896, 23.439], [1.284, 7.886, 21.289], [8.276, 4.395, 24.97], [3.703, 9.657, 19.392], [0.217, 4.39, 24.916], [5.045, 9.954, 16.819], [1.278, 0.919, 21.298], [2.531, 7.99, 19.606], [2.57, 0.82, 19.659], [4.089, 0.844, 21.13], [6.84, 7.89, 23.44], [9.054, 5.645, 18.867], [2.704, 2.647, 23.159], [6.643, 0.848, 21.347], [3.557, 6.187, 19.307], [6.583, 4.447, 21.336], [0.179, 2.637, 22.96], [5.086, 2.598, 20.855], [7.958, 6.141, 23.149], [6.467, 7.84, 21.367], [5.425, 2.653, 22.959], [6.841, 0.895, 23.441], [2.704, 9.646, 23.147], [10.336, 9.585, 20.854], [5.467, 0.896, 24.908], [10.364, 5.874, 17.377], [5.235, 9.45, 20.792], [8.278, 7.888, 24.968], [9.264, 4.471, 21.096], [7.953, 2.647, 23.154], [3.027, 7.899, 24.966], [9.837, 7.563, 16.369], [4.174, 2.646, 24.545], [9.266, 7.933, 20.814], [1.588, 0.895, 23.441], [9.141, 0.931, 21.321], [3.027, 0.893, 24.966], [6.131, 5.453, 19.018], [0.176, 9.646, 22.955], [5.468, 7.895, 24.912], [4.829, 6.316, 17.606], [7.741, 4.324, 19.696], [3.027, 4.398, 24.976], [4.176, 6.146, 24.545], [10.301, 6.273, 20.744], [5.427, 9.641, 22.952], [8.989, 2.567, 19.445], [6.241, 7.444, 16.602], [3.786, 2.457, 19.241], [0.183, 6.14, 22.962], [8.788, 7.333, 13.978], [0.218, 0.89, 24.914], [7.95, 9.642, 23.158], [3.936, 7.863, 21.13], [0.876, 6.711, 18.997], [9.965, 0.109, 17.064], [8.247, 1.786, 17.052], [10.421, 8.127, 14.716], [3.795, 4.491, 17.496], [9.221, 4.377, 16.291], [5.613, 7.959, 18.963], [7.992, 3.11, 15.917], [3.933, 6.031, 15.603], [2.599, 4.917, 16.021], [1.746, 2.953, 13.017], [1.416, 4.564, 17.576], [9.782, 9.712, 14.648], [1.53, 8.726, 15.516], [7.93, 9.536, 16.976], [9.094, 10.334, 19.186], [2.648, 3.518, 14.936], [2.44, 0.38, 17.241], [6.354, 8.997, 17.547], [6.578, 10.242, 19.206], [3.096, 9.539, 16.283], [7.912, 2.248, 14.25], [3.592, 10.08, 14.726], [1.146, 5.923, 15.499], [3.338, 7.932, 17.357], [6.482, 3.824, 16.31], [7.891, 1.033, 19.918]]}, "structure_after_r2SCAN": {"cell_angstrom": [10.5, 10.5, 30.0], "elements": "Si O Si O O Si Si O Si O O O O Si O Si O O O O Si O Si O O Si Si Si O O O O Si O O Si O O O Si O O O Si O Si O O O O O O O Si Si O O O O O O O Si Si Si O Si O O Si O O Hf Hf Hf Hf Hf O O O Hf Hf O Hf Hf O O O O O O Hf O O O O O O Hf Hf O Hf O O O O O O Hf O O O Hf O Hf O Hf Hf O O O O O Hf O Hf O O O O O Hf Hf O Hf Hf O O O O O O O O O O Pb O W O O O W O W Pb O O O O O O O W O W O O O O O W", "tags": "1111001010010000000001011110000101010010101000101011001100011111111100112221222221112211211212121111121211121212221211212212121212211221211121221111111111111111111111111111", "positions_angstrom": [[6.937, 4.714, 8.861], [4.269, 2.102, 11.524], [9.123, 2.039, 13.127], [9.062, 0.718, 12.141], [0.617, 8.298, 5.516], [5.634, 7.336, 8.196], [5.096, 3.514, 11.09], [6.863, 6.361, 8.646], [8.345, 7.065, 12.377], [8.092, 10.269, 7.592], [0.619, 5.64, 5.652], [4.897, 8.027, 9.438], [3.835, 1.949, 5.026], [0.667, 4.243, 6.482], [4.625, 6.351, 7.37], [8.202, 0.136, 5.998], [4.425, 3.103, 7.267], [7.179, 9.641, 5.186], [0.771, 4.534, 8.08], [8.822, 2.155, 8.226], [4.677, 1.736, 8.105], [5.585, 3.988, 9.555], [8.435, 2.931, 6.859], [2.271, 8.785, 9.462], [6.476, 3.459, 11.914], [3.064, 5.792, 11.151], [3.398, 0.994, 10.569], [1.352, 7.004, 6.112], [7.817, 1.752, 5.875], [5.42, 7.312, 5.024], [9.778, 3.491, 6.159], [10.218, 9.703, 10.12], [3.579, 0.453, 5.668], [8.955, 3.443, 12.262], [2.006, 3.444, 6.049], [3.647, 8.566, 10.293], [9.753, 10.49, 5.517], [1.272, 7.04, 7.745], [0.556, 7.89, 12.665], [5.799, 8.831, 5.59], [4.056, 10.04, 10.877], [2.869, 7.014, 5.563], [10.505, 2.084, 13.927], [7.788, 0.97, 8.64], [6.238, 1.427, 8.429], [0.658, 9.84, 6.014], [8.066, 4.478, 10.006], [2.009, 0.063, 5.459], [0.51, 6.639, 10.078], [0.725, 9.852, 7.622], [7.828, 0.255, 10.066], [8.334, 8.531, 11.572], [3.978, 0.544, 7.246], [3.627, 3.347, 5.871], [0.507, 6.573, 11.712], [1.803, 0.663, 10.194], [5.976, 8.555, 7.183], [4.214, 4.76, 5.272], [7.401, 4.099, 7.382], [1.714, 5.503, 12.053], [9.528, 6.005, 11.925], [3.661, 1.888, 9.273], [7.795, 4.398, 11.626], [1.295, 5.891, 8.869], [8.893, 10.011, 11.051], [3.401, 7.372, 11.378], [1.096, 9.911, 9.28], [7.212, 5.904, 12.118], [4.566, 9.791, 5.108], [4.319, 6.324, 5.768], [4.151, 4.729, 11.634], [2.725, 5.517, 9.573], [6.24, 5.092, 23.043], [8.828, 3.339, 24.142], [3.577, 10.341, 24.134], [2.038, 4.837, 19.076], [8.83, 10.339, 24.139], [7.681, 1.592, 24.567], [4.831, 6.84, 22.559], [2.109, 6.841, 22.754], [0.994, 5.092, 23.046], [4.614, 6.926, 20.434], [0.656, 3.203, 18.99], [-0.645, 3.418, 20.488], [8.827, 6.838, 24.141], [4.871, 5.095, 24.518], [0.509, 10.292, 18.885], [0.73, 5.141, 20.716], [-0.379, 8.594, 24.508], [3.477, 5.051, 20.569], [5.977, 3.25, 19.026], [0.994, 8.592, 23.038], [0.701, 8.591, 20.887], [7.679, 5.092, 24.57], [3.086, 10.349, 19.024], [-0.38, 5.087, 24.516], [4.591, 10.616, 16.172], [0.694, 1.54, 20.913], [1.933, 8.672, 19.228], [1.973, 1.516, 19.324], [3.529, 1.523, 20.749], [6.243, 8.587, 23.04], [8.435, 6.384, 18.517], [2.107, 3.344, 22.758], [6.121, 1.548, 20.857], [2.958, 6.888, 18.944], [5.982, 5.16, 20.937], [-0.418, 3.334, 22.56], [4.5, 3.305, 20.461], [7.361, 6.838, 22.748], [5.873, 8.543, 20.951], [4.828, 3.35, 22.558], [6.244, 1.592, 23.04], [2.106, 10.343, 22.746], [9.701, 10.285, 20.476], [4.87, 1.593, 24.507], [9.798, 6.397, 17.096], [4.644, 10.164, 20.388], [7.681, 8.585, 24.567], [8.659, 5.165, 20.726], [7.356, 3.344, 22.753], [2.43, 8.596, 24.565], [9.682, 8.228, 16.244], [3.577, 3.343, 24.144], [8.683, 8.607, 20.484], [0.991, 1.592, 23.04], [8.585, 1.688, 20.793], [2.43, 1.59, 24.565], [5.53, 6.149, 18.604], [-0.421, 10.343, 22.554], [4.871, 8.592, 24.511], [4.18, 7.016, 17.242], [7.126, 5.039, 19.315], [2.43, 5.095, 24.575], [3.579, 6.842, 24.144], [9.707, 6.948, 20.41], [4.83, 10.338, 22.551], [8.371, 3.328, 19.039], [5.598, 8.051, 16.177], [3.143, 3.157, 18.908], [-0.414, 6.837, 22.561], [8.678, 7.352, 13.92], [-0.379, 1.587, 24.514], [7.353, 10.339, 22.758], [3.356, 8.572, 20.734], [0.331, 7.254, 18.659], [9.537, 0.179, 16.823], [7.42, 2.041, 17.182], [10.272, 8.397, 14.447], [3.255, 5.142, 17.17], [8.639, 4.561, 16.299], [5.043, 8.64, 18.548], [7.542, 3.21, 15.826], [3.278, 6.63, 15.214], [2.072, 5.411, 15.695], [1.846, 2.622, 12.977], [0.882, 5.144, 17.239], [9.464, 9.876, 14.197], [1.364, 9.187, 15.001], [7.433, 9.878, 16.606], [8.45, 10.893, 18.822], [2.282, 3.904, 14.766], [1.872, 1.03, 16.88], [5.772, 9.601, 17.123], [5.911, 10.953, 18.681], [2.683, 10.365, 15.836], [7.952, 2.161, 14.313], [2.851, 11.253, 14.295], [0.545, 6.341, 15.11], [2.878, 8.711, 16.968], [6.004, 3.926, 15.624], [7.27, 1.749, 19.347]]}, "run_times": ["melt and quench of 2 cells with the learned potential PET-MAD, 64 runs (172 atoms): 2,232 to 5,396 s each on 4 vCPUs (AMD EPYC, Intel Xeon).", "r²SCAN relaxation, 128 runs (172 atoms): 120 to 1,000 s each on 16 vCPUs (AMD EPYC, Intel Xeon).", "HSE06 single point, 4 runs (172 atoms): 479 to 562 s each on 16 vCPUs (AMD EPYC)."]}